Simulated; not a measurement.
{"formula": "Cu3Sn4O12", "space_group": "Im-3", "property": "plasma frequency and Fermi velocity", "method": {"name": "r²SCAN", "program": "The DFT code and BoltzTraP2 26.3.1", "known_error": "In our tests on 28 metals, its plasma frequencies missed the measured ones by 13% in the median and were mostly too high, most of all in the magnets Fe and FeSn, at 1.7 and 2.6 times the measured."}, "notes": ["BoltzTraP2 interpolated the bands from 148 irreducible k-points. The sums over the Fermi surface are at 300 K, without spin–orbit coupling. The plasma frequency is Drude's, unscreened. All electrons are taken to have one mean free path λ, which isn't calculated. Correlations that make electrons heavier are left out.", "These are the figures of the magnetic order that is given, and can change much with that order.", "The remaining notes are on the crystal's structure and ground state.", "Without a U, r²SCAN can turn an insulating oxide or halide with moments into a metal.", "r²SCAN can give a metal moments that are too large, or that the real one lacks, and can choose the wrong order."], "caution": "The crystal's structure or ground state is in some doubt; see the notes after the results.", "structure": {"cell": {"a": 7.586}, "sites": [["Cu", "6b", 0, 0.5, 0.5], ["Sn", "8c", 0.25, 0.25, 0.25], ["O", "24g", 0, 0.1726, 0.3235]], "relaxed_in": "r²SCAN", "starting_structure": "a calculated one from the Materials Project"}, "values": {"plasma_frequency_eV": 0.86, "rms_fermi_velocity_1e5_m_per_s": 0.66, "resistivity_times_mean_free_path_1e-16_ohm_m2": 47.5, "spin_polarisation_of_current_percent": 100}, "ground_state": {"method": "r²SCAN", "program": "dft", "energy_above_hull_meV_per_atom": 69, "magnetic_order": "ferromagnetic", "kind_of_order_is_decided_in_this_method": false}, "notes_on_the_results": {"notes": ["The mean plasma frequency is 0.86 eV for the majority spin and 0.00 eV for the minority spin, which add in squares. In these sums the two spins have 0.75 and 0.00 states per eV and atom. With one relaxation time, the current's spin polarisation is 100%, in favour of the majority spin.", "The remaining notes are on the crystal's structure and ground state.", "The magnetic order is undecided, since the lowest states are too close to rank with confidence."]}, "run_times": {"this_property": ["r²SCAN single point with band energies, 5 runs (19 atoms, 8×8×8 k-mesh, spin-polarised): from 15 s (bands at 24 k-points) to 65 s (bands at 320 k-points) on 16 vCPUs (AMD EPYC), summing to 3.0 min.", "BoltzTraP2, band interpolation and Boltzmann transport, 3 runs (19 atoms, 3 bands): from 3 s (24 irreducible k-points) to 3 s (148 irreducible k-points) on 4 vCPUs (AMD EPYC), summing to 9 s.", "Together these used 48 vCPU-minutes."]}}